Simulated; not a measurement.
{"formula": "EuTl3", "space_group": "P6_3/mmc", "property": "phonon-limited electrical resistivity", "method": {"name": "Harmonic phonons and their coupling to each spin's electrons by linear response in PBEsol, without spin–orbit coupling, and then the Boltzmann equation with the spins held in the ground state's order, whose result our own script scales to the converged plasma energies", "program": "dft", "known_error": "It leaves out magnons and disorder of the spins, and in our tests it gave 0.24 to 0.79 times the measured resistivities of seven magnets that are ordered at 300 K, and Fe's current a polarisation of 21%, against 77% measured in a film (arXiv:2412.20531), but no crystal in those tests has f electrons among its bands."}, "notes": ["The mesh of phonons stands for a supercell 12 Å wide.", "The resistivity that is given without an axis is the inverse of the conductivity's mean over directions, any mean free path is a mean too, and each plasma energy a root mean square.", "Magnons and disorder of the spins are left out. They add to the resistivity and mix the two spins' currents, the more so the nearer the ordering temperature is, which isn't calculated here. PBEsol treats the f electrons of Eu as ordinary band electrons, which is wrong where they are nearly localised. Spin–orbit coupling, which mixes the spins, is left out too, and may matter with Tl.", "A magnet's phonons are interpolated plainly, with no correction from the mesh for the Fermi surface, which can put λ a fifth or more off.", "These numbers are for spins that are held in order, which can itself make directions differ. If the real crystal orders only below 300 K, or not at all, then at 300 K its current isn't polarised, and any disordered moments may scatter more than the phonons do.", "It's in PBEsol since we don't run r²SCAN's linear response on magnets.", "The remaining notes are on the crystal's structure and ground state.", "A real form can lie above another if it is made at high pressure or temperature. DFT can also misrank two forms, as r²SCAN puts rutile above anatase, and hcp Co above bcc.", "r²SCAN puts Eu's filled 4f levels too high, which narrows the gap of a compound of divalent Eu or closes it, and its volume can be 5% too small.", "r²SCAN can choose the wrong magnetic order in a metal."], "caution": "Some of these results are doubtful; see the notes after them.", "structure": {"cell": {"a": 7.062, "c": 5.314}, "sites": [["Eu", "2c", "1/3", "2/3", 0.25], ["Tl", "6h", 0.838, 0.676, 0.25]], "relaxed_in": "r²SCAN", "starting_structure": "a calculated one from the Materials Project"}, "values": {"resistivity_300K_microohm_cm": 36, "principal_resistivity_300K_microohm_cm": [34, 35, 39], "current_weighted_mean_free_path_300K_nm": 4.8, "size_of_the_currents_spin_polarisation_percent": 0, "carriers_by_spin": {"each": {"plasma_energy_eV": 2.9, "states_at_fermi_level_per_eV_per_atom": 0.36, "electron_phonon_coupling_lambda": 0.51, "transport_electron_phonon_coupling": 0.52}}}, "ground_state": {"method": "r²SCAN", "program": "dft", "energy_above_hull_meV_per_atom": 8, "magnetic_order": "antiferromagnetic"}, "notes_on_the_results": {"notes": ["The values aren't for the structure given, but for the one to which it relaxes again in PBEsol, where its volume is 5.3% smaller and its cell's proportions change by 3%. The moments within its atoms' spheres are 2% below the ground state's.", "The two spins conduct alike along every direction, so the current isn't polarised.", "Any mean free path isn't scaled to the converged plasma energies, and its convergence wasn't checked. With an eighth of the points on the mesh for the Fermi surface, the resistivity differs by up to 4%. For any spin that carries much of the current, the full mesh's density of states is within 3% of the converged one. The phonons' own mesh wasn't refined. At q = (0, 0.5, 0), q = (0, 0.5, 0.5), q = (0.25, 0, 0), q = (0.25, 0, 0.5), q = (0.25, −0.5, 0) and q = (0.25, −0.5, 0.5) in the reciprocal axes of the cell that is given, where a distortion would double the magnetic cell, the phonons are merely interpolated, so an instability there could be missed.", "The remaining notes are on the crystal's structure and ground state.", "The crystal lies 8 meV per atom above another structure of this formula, one from the Materials Project in space group Pm-3m.", "In its magnetic order, a distortion strains the crystal by up to 0.2% and shifts atoms by up to 0.01 Å, which is averaged out in the structure that is given."]}, "run_times": {"this_property": ["PBEsol single point (16 atoms, 24 k-points, spin-polarised): 13 s on 4 vCPUs (Intel Xeon).", "PBEsol single point (16 atoms, 210 k-points, spin-polarised): 20 s on 16 vCPUs (Intel Xeon).", "PBEsol relaxation (16 atoms, 80 k-points, spin-polarised, 5 steps): 17 s on 16 vCPUs (Intel Xeon).", "PBEsol DFPT electron–phonon coupling with its ground state and Boltzmann resistivity (16 atoms, 108 k-points, 4-point q-mesh, 2,048-point fine k- and q-mesh, spin-polarised): 1.8 h on 60 vCPUs (AMD EPYC).", "Together these used 108 vCPU-hours."]}}